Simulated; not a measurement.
{"reaction": "AsH2(CF3) → AsH2 + CF3", "what": "Loss of CF3 from (trifluoromethyl)arsine as a radical, in the gas", "ligands": {"CF3": "trifluoromethyl"}, "about": "Each species is calculated as one uncharged molecule in vacuum, in its lowest form found, whatever its form in a real solid, liquid or vapour. Molecules are chosen to fill series, and some have never been made.", "series": ["Loss of CF3 from MH2(CF3) as a radical, in the gas", "Loss of X from AsH2X as a radical, in the gas", "Loss of CF3 from As(CF3)Z2 as a radical, in the gas"], "method": {"program": "The DFT code, in Gaussian basis sets, with all electrons and scalar relativity (X2C).", "structures": "Shapes, conformers and spins were searched with the learned potential OrbMol-v2. The lowest few of each spin were then relaxed in PBE0-D3(BJ), which also gave the harmonic vibrations. That used x2c-TZVPPall on C and H, and the energies' basis on other atoms.", "energies": "Single points on those structures, each with a search for lower electronic states, in x2c-TZVPPall (quadruple zeta from K on) with added diffuse functions, and with no counterpoise correction. Open shells are unrestricted, and so is a singlet where that lowers it. Each species has the spin that is lowest in ωB97M-V, which is the main method. ωB97M(2) is a double hybrid.", "CCSD(T)": "On restricted Hartree–Fock orbitals, in x2c-TZVPPall, plus MP2's change on going to x2c-QZVPPall with added diffuse functions. Hf to Hg instead have cc-pwCVTZ-PP and cc-pwCVQZ-PP, with core potentials. The valence is correlated, with any shells just under it, and the rest is frozen. It isn't extrapolated to a complete basis.", "thermal_terms": "An ideal gas at 1 bar, of rigid rotors with PBE0-D3(BJ)'s unscaled harmonic vibrations. The entropy of modes under about 100 cm⁻¹ is damped by Grimme's formula. Only one conformer counts, so entropies and free energies of floppy molecules are rough. All the methods share these terms, and the spin–orbit shift.", "charges_and_bond_orders": "Intrinsic charges and spin populations come from the DFT code's own form of intrinsic atomic orbitals, and bond orders are Wiberg–Mayer indices in similar orbitals.", "spin_orbit_coupling": "Only degenerate radicals' first-order lowering is counted, from their PBE0 orbitals, or for a free atom from the DFT code's built-in PBE atom."}, "check_against_measurements": "On 36 measured main-group bond enthalpies (nearly all to H, halogens or alkyls, and none of them to Ga or In), ωB97M-V is off by a mean of 10 kJ/mol (3.1%), and passes the marks that were set beforehand. Its changes between like molecules are 18% off, and 40 of the 40 clear ones have the right sign. The other methods' mean errors are PBE0-D3(BJ) 4.7% on 39, r²SCAN-D4 5.4% on 39, ωB97M(2) 3.3%, CCSD(T) 3.3% on 38. Cases that the two ωB97M functionals were probably fitted to don't count for those.", "check_of_the_search": "Of 139 random reactions that were searched again, with 2.5 times the effort and other random starts, 0 of 263 species and 2 of 32 saddles came out over 4 kJ/mol lower. The largest fall in a barrier was 41 kJ/mol (13%). The reaction enthalpies moved by a mean of 0.1 kJ/mol (0.04%). That leaves out 1 whose repeat hadn't ended.", "products_less_reactants": {"enthalpy_at_298_K_kJ_per_mol": {"ωB97M-V": 268.4, "PBE0-D3(BJ)": 253.8, "r²SCAN-D4": 246.8, "ωB97M(2)": 271.0, "CCSD(T)": 265.2}, "agreement": "The 5 values agree on its sign. They span 24 kJ/mol, or 9% of ωB97M-V's.", "its_parts_kJ_per_mol": {"ωB97M-V electronic energy": 278.4, "spin–orbit shift": 0.0, "PBE0-D3(BJ) zero-point energy": -14.0, "heating to 298 K": 4.0}, "PBE0-D3(BJ)_entropy_at_298_K_J_per_mol_K": 163, "ωB97M-V_Gibbs_energy_at_1_bar_kJ_per_mol": {"298 K": 220, "500 K": 187, "700 K": 155}, "D3(BJ)_dispersion's_part_of_PBE0's_value_kJ_per_mol": 5.5}, "the_broken_bond_in_PBE0-D3(BJ)": {"ligand": "CF3", "distances_Å": {"As–C": 2.006}, "bond_order": 0.91, "relaxed_force_constant_N_per_m": 229, "ligand's_intrinsic_charge_e": -0.19, "ligand's_Bader_charge_e": -0.39, "electronic_energy_to_part_the_unrelaxed_fragments_kJ_per_mol": 279, "their_relaxation_afterwards_kJ_per_mol": {"the rest": 0, "the ligand": -15}}, "ceilings_on_the_rate": {"method": "A rough ceiling, as no path was searched: the equilibrium constant, times the rate at which the two products would rejoin if every collision of hard spheres 5 Å across did so, and at most kT/h. A barrier to rejoining, a change of spin or the need to line up makes the real rate lower, perhaps by powers of ten. It's the forward rate alone, in the high-pressure limit, so a small molecule at a reactor's pressure can be far slower, and a surface far faster. The rates aren't checked against measurements, and an error of 10 kJ/mol changes one 8-fold at 300 °C. The methods share their entropies, whose error can be tenfold too, and isn't in the spread.", "200 °C": {"log10_of_the_rate_per_s": {"ωB97M-V": -11.3, "PBE0-D3(BJ)": -9.7, "r²SCAN-D4": -8.9, "ωB97M(2)": -11.6, "CCSD(T)": -11.0}, "spread_across_methods_in_powers_of_ten": 2.7, "in_ωB97M-V": {"set_by": "the products' parting", "ΔH_kJ_per_mol": 267, "log10_of_the_prefactor_of_exp(−ΔH/RT)_per_s": 18.2}}, "300 °C": {"log10_of_the_rate_per_s": {"ωB97M-V": -6.2, "PBE0-D3(BJ)": -4.9, "r²SCAN-D4": -4.2, "ωB97M(2)": -6.4, "CCSD(T)": -5.9}, "spread_across_methods_in_powers_of_ten": 2.2, "in_ωB97M-V": {"set_by": "the products' parting", "ΔH_kJ_per_mol": 266, "log10_of_the_prefactor_of_exp(−ΔH/RT)_per_s": 18.0}}, "400 °C": {"log10_of_the_rate_per_s": {"ωB97M-V": -2.6, "PBE0-D3(BJ)": -1.5, "r²SCAN-D4": -1.0, "ωB97M(2)": -2.8, "CCSD(T)": -2.4}, "spread_across_methods_in_powers_of_ten": 1.9, "in_ωB97M-V": {"set_by": "the products' parting", "ΔH_kJ_per_mol": 265, "log10_of_the_prefactor_of_exp(−ΔH/RT)_per_s": 17.9}}}, "species": [{"species": "AsH2(CF3)", "name": "(trifluoromethyl)arsine", "formula": "CH2AsF3", "spin": "singlet", "starts_relaxed": {"by the learned potential": 24, "by DFT, until clearly higher": 4}, "in_PBE0-D3(BJ)": {"bonds_to_the_centre": [{"ligand": "H", "count": 2, "distances_Å": {"As–H": 1.517}, "bond_order": 0.98, "relaxed_force_constant_N_per_m": 287, "ligand's_intrinsic_charge_e": 0.0}, {"ligand": "CF3", "count": 1, "distances_Å": {"As–C": 2.006}, "bond_order": 0.91, "relaxed_force_constant_N_per_m": 229, "ligand's_intrinsic_charge_e": -0.19}], "angles_degrees": {"C–As–H": [92], "H–As–H": [92]}, "centre's_charge_e": {"intrinsic": 0.19, "Bader": 0.88}, "dipole_moment_D": 1.89, "highest_filled_level_eV": -8.45, "orbital_gap_eV": 7.85, "zero_point_energy_kJ_per_mol": 78.4, "entropy_at_298_K_J_per_mol_K": 326, "strongest_harmonic_infrared_bands_[cm⁻¹,km/mol]": [[732, 28], [1156, 528], [1175, 219], [2212, 61], [2225, 74]], "atoms_Å": "As 0.000 0.000 0.000; H 0.169 -1.507 0.055; H -1.169 -0.107 -0.960; F -2.177 -0.953 1.549; C -1.224 -0.017 1.589; F -0.517 -0.218 2.710; F -1.837 1.168 1.709"}}, {"species": "AsH2", "name": "arsenic dihydride", "formula": "H2As", "spin": "doublet", "⟨S²⟩_in_ωB97M-V": 0.753, "starts_relaxed": {"by the learned potential": 8, "by DFT, until clearly higher": 3}, "in_PBE0-D3(BJ)": {"bonds_to_the_centre": [{"ligand": "H", "count": 2, "distances_Å": {"As–H": 1.523}, "bond_order": 1.0, "relaxed_force_constant_N_per_m": 280, "ligand's_intrinsic_charge_e": -0.01}], "angles_degrees": {"H–As–H": [91]}, "centre's_charge_e": {"intrinsic": 0.02, "Bader": 0.55}, "centre's_intrinsic_spin_population": 1.05, "dipole_moment_D": 0.19, "highest_filled_level_eV": -6.86, "orbital_gap_eV": 3.76, "zero_point_energy_kJ_per_mol": 32.2, "entropy_at_298_K_J_per_mol_K": 225, "strongest_harmonic_infrared_bands_[cm⁻¹,km/mol]": [[1001, 18], [2181, 99], [2194, 110]], "atoms_Å": "As 0.000 0.000 0.000; H -0.343 -0.314 1.450; H 1.233 -0.890 0.081"}}, {"species": "CF3", "name": "trifluoromethyl radical", "formula": "CF3", "smiles": "F[C](F)F", "spin": "doublet", "⟨S²⟩_in_ωB97M-V": 0.752}], "run_times": ["search over shapes, conformers and spins, with the learned potential OrbMol-v2, 3 runs (3 to 7 atoms): 10 to 35 s each on 4 vCPUs (AMD EPYC).", "PBE0-D3(BJ) relaxations and vibrations, in the DFT code, 3 runs (3 to 7 atoms): 25 to 222 s each on 4 vCPUs (AMD EPYC).", "single points in four functionals, with PBE0's charges and bond orders, in the DFT code, 3 runs (3 to 7 atoms): 10 to 55 s each on 4 vCPUs (AMD EPYC).", "CCSD(T) in a triple-zeta basis, and MP2 in a quadruple-zeta one, in the DFT code (7 atoms): 33 s on 8 vCPUs (AMD EPYC).", "CCSD(T) in a triple-zeta basis, and MP2 in a quadruple-zeta one, in the DFT code, 2 runs (3 to 4 atoms): 5 to 17 s each on 4 vCPUs (AMD EPYC).", "PBE0-D3(BJ) single points of the two unrelaxed fragments, in the DFT code (3 atoms): 6 s on 4 vCPUs (AMD EPYC)."]}